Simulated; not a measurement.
{"formula": "Ca2Rh5Ga2Sb", "space_group": "P4/mbm", "property": "plasma frequency and Fermi velocity", "method": {"name": "r²SCAN", "program": "The DFT code and BoltzTraP2 26.3.1", "known_error": "In our tests on 28 metals, its plasma frequencies missed the measured ones by 13% in the median and were mostly too high, most of all in the magnets Fe and FeSn, at 1.7 and 2.6 times the measured."}, "notes": ["BoltzTraP2 interpolated the bands from 441 irreducible k-points. The sums over the Fermi surface are at 300 K, without spin–orbit coupling. The plasma frequency is Drude's, unscreened. All electrons are taken to have one mean free path λ, which isn't calculated. Correlations that make electrons heavier are left out."], "structure": {"cell": {"a": 9.858, "c": 3.497}, "sites": [["Ca", "4g", 0.1739, 0.6739, 0], ["Rh", "2c", 0, 0.5, 0.5], ["Rh", "8j", 0.067, 0.2056, 0.5], ["Ga", "4g", 0.3757, 0.8757, 0], ["Sb", "2a", 0, 0, 0]], "relaxed_in": "r²SCAN", "starting_structure": "a calculated one from the Alexandria database"}, "values": {"plasma_frequency_eV": 3.46, "rms_fermi_velocity_1e5_m_per_s": 4.6, "resistivity_times_mean_free_path_1e-16_ohm_m2": 20.2, "lowest_plasma_frequency_eV": 2.38, "highest_plasma_frequency_eV": 4.95, "resistivity_times_mean_free_path_along_best_axis_1e-16_ohm_m2": 10.1, "resistivity_times_mean_free_path_along_worst_axis_1e-16_ohm_m2": 39.9}, "ground_state": {"method": "r²SCAN", "program": "dft", "energy_above_hull_meV_per_atom": 25, "magnetic_order": "none"}, "notes_on_the_results": {"notes": ["The plasma frequency is 2.38 eV in the ab plane and 4.95 along c, with a root mean square of 3.46. On their own k-mesh, these sums have 0.37 states per eV and atom at the Fermi level.", "The resistivity times λ is 39.9 × 10⁻¹⁶ Ω m² in the ab plane and 10.1 along c, with a harmonic mean of 20.2."]}, "run_times": {"this_property": ["r²SCAN single point with band energies, 7 runs (20 atoms, 126 k-points): from 21 s (bands at 36 k-points) to 2.1 min (bands at 320 k-points) on 16 vCPUs (Intel Xeon), summing to 7.8 min.", "BoltzTraP2, band interpolation and Boltzmann transport, 4 runs (20 atoms, 10 bands): from 3 s (36 irreducible k-points) to 5 s (441 irreducible k-points) on 4 vCPUs, summing to 14 s.", "Together these used 2.1 vCPU-hours."]}}